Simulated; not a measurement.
{"material": "P6₃/mmc Ti₂AlN(0001) on Pm-3n V₃Sb(100)", "family": "joints between two conductors", "design": {"substrate": "V3Sb", "film": "Ti2AlN", "fit": 1}, "method": "One abrupt interface between two stoichiometric slabs in vacuum, at 0 K, with the film strained to the substrate. Indices are on the axes of each space group's standard setting. Each crystal was relaxed beforehand in r²SCAN+rVV10 in VASP. The learned potential PET-MAD ranked its faces and endings, and with D3 chose the arrangement, and but for magnetic metals and some other magnets set the film's thinning and inner displacements and each slab's far face, which DFT holds as they are. r²SCAN+rVV10 in our DFT code (PAW, 480 eV, dipole correction) relaxed up to 6 Å on each side of the interface, and the same atoms of each slab alone, for up to three pairs of endings. The values are those of the pair with the highest work of separation less the cost of its two cuts, which is the potential's less what the bare slabs gain in DFT.", "check_against_measurements": {"summary": "The works were compared with published values for 30 pairs. The 6 pairs of solid elements, whose values rest on estimated surface energies, were 0.27 J/m² off (root mean square), but the 24 of a metal on a carbide, nitride or boride, mostly measured as liquid drops and then raised by 28% (the median by which the solid metals' calculated surface energies exceed their liquids' measured surface tensions), were 1.3 J/m² too high on average, and their differences hardly beat predicting none (1.15 against 1.26 J/m²). The work functions of 41 faces, nearly all of elements, were 0.31 eV off, and 0.11 eV too low on average. Works between other compounds, and the distance, are unchecked. About a fifth of the library was added after this comparison: most of its magnets, ordered alloys and semimetals, every crystal of over 24 atoms, and those with Pr, Nd or a noble gas.", "properties": {"work of separation": {"bar": "missed, with an error in a change of 1.18 J/m², against a bar of 0.45 and 1.44 for predicting no change", "least_change_taken_as_resolved": "1.45 J/m²"}, "contact potential": {"bar": "missed, with an error in a change of 0.41 eV, against a bar of 0.30 and 0.82 for predicting no change", "least_change_taken_as_resolved": "0.45 eV"}}}, "warnings": ["Nothing tests how far the two crystals would react in time, or whether this interface could be grown. Other faces, endings or oxygen contents can give very different values."], "substrate": {"formula": "V3Sb", "space_group": "Pm-3n", "lattice_lengths_A": [4.899, 4.899, 4.899], "face": "(100)", "cells_in_the_ending": 1, "outer_planes_before_relaxing": "V₂Sb, V at 1.2 Å, V₂Sb at 2.4 Å", "on_the_relaxed_bare_face": "each element's outermost atom lies at a depth of 0.0 Å for Sb and 0.5 Å for V", "bare_work_function_eV": 4.1}, "film": {"formula": "Ti2AlN", "space_group": "P6_3/mmc", "lattice_lengths_A": [2.975, 2.975, 13.605], "face": "(0001)", "cells_in_the_ending": 1, "outer_planes_before_relaxing": "Ti, N at 1.2 Å, Ti at 2.3 Å", "on_the_relaxed_bare_face": "each element's outermost atom lies at a depth of 0.0 Å for Ti, 1.2 Å for N and 4.6 Å for Al", "note": "The lattice lengths are the unstrained crystal's, and the bare levels the strained film's.", "bare_work_function_eV": 4.93}, "fit": "10 cells of Ti₂AlN(0001) on 3 of V₃Sb(100), with [1-100] along [010], in 72.0 Å² and 140 atoms; the film is strained by −1.2% and −4.9% in the plane and +1.9% along its normal", "values": {"work_of_separation_J_per_m2": 4.3, "shortest_distance_across_A": 2.72, "contact_potential_eV": 0.84}, "standard_errors": {"work_of_separation_J_per_m2": 0.01, "contact_potential_eV": 0.22, "shortest_distance_across_A": 0.31}, "definitions": {"work_of_separation_J_per_m2": "The energy to part the interface into two relaxed slabs, with the film still strained.", "shortest_distance_across_A": "The shortest distance between an atom of the substrate and one of the film.", "contact_potential_eV": "The film's work function less the substrate's, on the bare faces that join.", "standard_errors": "Rough allowances for tied endings, a field in a slab, charge in r²SCAN's bands or a semimetal's gap on the k-mesh. They aren't statistical, and leave out the method's own error."}, "search": ["the learned potential PET-MAD, with D3's dispersion, relaxed 32 placings of 4 pairs of endings, and has a work of separation of 5.02 J/m² for this one", "V₃Sb ends, before relaxing and in one cell of its face, in V₂Sb, V at 1.2 Å, V₂Sb at 2.4 Å", "Ti₂AlN ends, before relaxing and in one cell of its face, in Ti, N at 1.2 Å, Ti at 2.3 Å"], "other_endings": ["in the same DFT with V₃Sb ending in V, V₂Sb at 1.2 Å, V at 2.4 Å, which ranks 0.02 J/m² behind: contact potential +1.28 eV and work of separation 4.32 J/m², with a bare work function of 3.65 eV for V₃Sb and Ti–V nearest across (its joined cell's furthest atom, of V, moved 0.42 Å)", "another pair of endings ties with the first, in this ranking or in the potential's alone, so its values could have come first"], "bonding": "shortest distance across 2.72 Å (Ti–V, the film's atom first); contacts within 1.17 times their covalent radii and 0.7 Å of both atoms' shortest: Ti–V 26.4 per nm² at 2.72–3.50 Å, Ti–Sb 12.5 per nm² at 2.73–3.06 Å", "structure": {"cell_A": [[4.899, 0.0, 0.0], [0.0, 14.696, 0.0], [0.0, 0.0, 38.4]], "symbols": "V V V Sb V V V Sb V V V Sb V V V Sb V V V Sb V V V Sb V V V Sb V V V Sb V V V Sb V V V Sb V V V Sb V V V Sb V V V Sb V V V Sb V V V Sb Al Ti N Ti Al Ti N Ti Al Ti N Ti Al Ti N Ti Al Ti N Ti Al Ti N Ti Al Ti N Ti Al Ti N Ti Al Ti N Ti Al Ti N Ti Al Ti N Ti Al Ti N Ti Al Ti N Ti Al Ti N Ti Al Ti N Ti Al Ti N Ti Al Ti N Ti Al Ti N Ti Al Ti N Ti Al Ti N Ti", "substrate_atoms": 60, "positions_from_the_learned_potential_A": [[4.87, 2.45, 6.95], [2.45, 1.35, 8.04], [2.45, 3.55, 8.03], [4.9, 14.7, 7.87], [0.0, 2.45, 9.15], [1.22, 0.0, 10.41], [3.68, 0.0, 10.41], [2.45, 2.45, 10.48], [0.0, 2.45, 11.67], [2.45, 1.22, 12.87], [2.45, 3.67, 12.87], [0.0, 0.0, 12.87], [0.02, 2.45, 14.09], [1.3, 14.69, 15.25], [3.72, 0.0, 15.33], [2.47, 2.45, 15.26], [0.03, 2.42, 16.6], [2.67, 1.22, 17.59], [2.34, 3.62, 17.64], [0.22, 0.0, 17.71], [4.87, 7.35, 6.95], [2.45, 6.25, 8.04], [2.45, 8.44, 8.03], [4.9, 4.9, 7.87], [0.0, 7.35, 9.15], [1.22, 4.9, 10.41], [3.68, 4.9, 10.41], [2.45, 7.35, 10.48], [0.0, 7.35, 11.67], [2.45, 6.12, 12.87], [2.45, 8.57, 12.87], [0.0, 4.9, 12.87], [4.87, 7.35, 14.12], [1.21, 4.89, 15.33], [3.63, 4.91, 15.29], [2.42, 7.35, 15.28], [4.86, 7.35, 16.73], [2.32, 6.11, 17.65], [2.33, 8.58, 17.65], [4.78, 4.83, 17.74], [4.87, 12.25, 6.95], [2.45, 11.15, 8.04], [2.45, 13.34, 8.03], [4.9, 9.8, 7.87], [0.0, 12.25, 9.15], [1.22, 9.8, 10.41], [3.68, 9.8, 10.41], [2.45, 12.25, 10.48], [0.0, 12.25, 11.67], [2.45, 11.02, 12.87], [2.45, 13.47, 12.87], [0.0, 9.8, 12.87], [0.02, 12.25, 14.09], [1.21, 9.8, 15.33], [3.63, 9.78, 15.3], [2.47, 12.24, 15.26], [0.04, 12.27, 16.61], [2.35, 11.08, 17.63], [2.67, 13.47, 17.59], [4.79, 9.87, 17.74], [4.54, 13.24, 31.45], [3.74, 0.01, 29.2], [2.93, 13.24, 28.0], [4.57, 13.24, 26.81], [3.76, 0.02, 24.57], [4.58, 13.23, 22.31], [2.91, 13.22, 21.15], [3.7, 0.01, 20.02], [4.54, 1.48, 31.45], [3.74, 2.95, 29.2], [2.93, 1.48, 28.0], [4.57, 1.49, 26.81], [3.76, 2.96, 24.57], [4.58, 1.49, 22.31], [2.91, 1.5, 21.15], [3.73, 2.97, 19.88], [2.09, 0.01, 31.45], [1.29, 1.48, 29.2], [0.48, 0.02, 28.0], [2.12, 0.02, 26.81], [1.31, 1.49, 24.57], [2.1, 0.01, 22.33], [0.48, 0.01, 21.13], [1.3, 1.51, 19.9], [4.54, 4.42, 31.45], [3.74, 5.89, 29.2], [2.93, 4.42, 28.0], [4.57, 4.42, 26.81], [3.76, 5.9, 24.57], [4.57, 4.42, 22.34], [2.94, 4.43, 21.17], [3.69, 5.92, 19.98], [2.09, 2.95, 31.45], [1.29, 4.42, 29.2], [0.48, 2.95, 28.0], [2.12, 2.95, 26.81], [1.31, 4.43, 24.57], [2.12, 2.95, 22.33], [0.48, 2.96, 21.13], [1.31, 4.45, 20.03], [4.54, 7.36, 31.45], [3.74, 8.83, 29.2], [2.93, 7.36, 28.0], [4.57, 7.36, 26.81], [3.76, 8.84, 24.57], [4.57, 7.36, 22.35], [2.89, 7.36, 21.18], [3.69, 8.81, 19.99], [2.09, 5.89, 31.45], [1.29, 7.36, 29.2], [0.48, 5.89, 28.0], [2.12, 5.89, 26.81], [1.31, 7.37, 24.57], [2.12, 5.9, 22.36], [0.47, 5.91, 21.17], [1.26, 7.36, 19.93], [4.54, 10.3, 31.45], [3.74, 11.77, 29.2], [2.93, 10.3, 28.0], [4.57, 10.3, 26.81], [3.76, 11.77, 24.57], [4.57, 10.3, 22.34], [2.94, 10.3, 21.18], [3.73, 11.75, 19.88], [2.09, 8.83, 31.45], [1.29, 10.3, 29.2], [0.48, 8.83, 28.0], [2.12, 8.83, 26.81], [1.31, 10.31, 24.57], [2.11, 8.83, 22.36], [0.47, 8.82, 21.17], [1.31, 10.28, 20.03], [2.09, 11.77, 31.45], [1.29, 13.24, 29.2], [0.48, 11.77, 28.0], [2.12, 11.77, 26.81], [1.31, 13.24, 24.57], [2.12, 11.77, 22.33], [0.48, 11.76, 21.13], [1.3, 13.21, 19.91]], "relaxed_positions_A": [[4.87, 2.45, 6.95], [2.45, 1.35, 8.04], [2.45, 3.55, 8.03], [4.9, 14.7, 7.87], [0.0, 2.45, 9.15], [1.22, 0.0, 10.41], [3.68, 0.0, 10.41], [2.45, 2.45, 10.48], [0.0, 2.45, 11.67], [2.45, 1.22, 12.87], [2.45, 3.67, 12.87], [0.0, 0.0, 12.87], [0.02, 2.45, 14.1], [1.29, 14.7, 15.26], [3.72, 0.0, 15.33], [2.47, 2.45, 15.27], [0.03, 2.43, 16.63], [2.68, 1.22, 17.62], [2.33, 3.6, 17.67], [0.23, 0.0, 17.73], [4.87, 7.35, 6.95], [2.45, 6.25, 8.04], [2.45, 8.44, 8.03], [4.9, 4.9, 7.87], [0.0, 7.35, 9.15], [1.22, 4.9, 10.41], [3.68, 4.9, 10.41], [2.45, 7.35, 10.48], [0.0, 7.35, 11.67], [2.45, 6.12, 12.87], [2.45, 8.57, 12.87], [0.0, 4.9, 12.87], [4.88, 7.35, 14.13], [1.2, 4.89, 15.33], [3.64, 4.91, 15.29], [2.42, 7.35, 15.3], [4.86, 7.35, 16.77], [2.29, 6.13, 17.7], [2.3, 8.57, 17.7], [4.77, 4.82, 17.76], [4.87, 12.25, 6.95], [2.45, 11.15, 8.04], [2.45, 13.34, 8.03], [4.9, 9.8, 7.87], [0.0, 12.25, 9.15], [1.22, 9.8, 10.41], [3.68, 9.8, 10.41], [2.45, 12.25, 10.48], [0.0, 12.25, 11.67], [2.45, 11.02, 12.87], [2.45, 13.47, 12.87], [0.0, 9.8, 12.87], [0.02, 12.25, 14.1], [1.2, 9.81, 15.33], [3.64, 9.79, 15.29], [2.47, 12.24, 15.27], [0.04, 12.27, 16.63], [2.34, 11.1, 17.67], [2.68, 13.48, 17.62], [4.78, 9.87, 17.76], [4.55, 13.23, 31.54], [3.75, 0.01, 29.29], [2.94, 13.24, 28.09], [4.59, 13.24, 26.9], [3.78, 0.01, 24.66], [4.58, 13.23, 22.37], [2.92, 13.22, 21.2], [3.71, 0.01, 20.07], [4.55, 1.48, 31.54], [3.75, 2.95, 29.29], [2.94, 1.48, 28.09], [4.59, 1.48, 26.9], [3.78, 2.95, 24.66], [4.58, 1.49, 22.37], [2.92, 1.5, 21.2], [3.73, 2.96, 19.94], [2.1, 0.01, 31.54], [1.3, 1.48, 29.29], [0.49, 0.01, 28.09], [2.14, 0.01, 26.9], [1.33, 1.48, 24.66], [2.1, 0.01, 22.38], [0.49, 0.01, 21.19], [1.29, 1.51, 19.95], [4.55, 4.41, 31.54], [3.75, 5.89, 29.29], [2.94, 4.42, 28.09], [4.59, 4.42, 26.9], [3.78, 5.89, 24.66], [4.56, 4.41, 22.4], [2.94, 4.42, 21.22], [3.69, 5.93, 20.02], [2.1, 2.95, 31.54], [1.3, 4.42, 29.29], [0.49, 2.95, 28.09], [2.14, 2.95, 26.9], [1.33, 4.42, 24.66], [2.12, 2.94, 22.39], [0.48, 2.96, 21.18], [1.31, 4.46, 20.08], [4.55, 7.35, 31.54], [3.75, 8.83, 29.29], [2.94, 7.36, 28.09], [4.59, 7.36, 26.9], [3.78, 8.83, 24.66], [4.56, 7.36, 22.41], [2.9, 7.36, 21.24], [3.69, 8.79, 20.02], [2.1, 5.88, 31.54], [1.3, 7.36, 29.29], [0.49, 5.89, 28.09], [2.14, 5.89, 26.9], [1.33, 7.36, 24.66], [2.11, 5.89, 22.43], [0.47, 5.9, 21.23], [1.26, 7.36, 20.01], [4.55, 10.29, 31.54], [3.75, 11.76, 29.29], [2.94, 10.3, 28.09], [4.59, 10.3, 26.9], [3.78, 11.77, 24.66], [4.57, 10.31, 22.4], [2.94, 10.3, 21.22], [3.73, 11.76, 19.94], [2.1, 8.82, 31.54], [1.3, 10.29, 29.29], [0.49, 8.83, 28.09], [2.14, 8.83, 26.9], [1.33, 10.3, 24.66], [2.11, 8.83, 22.43], [0.47, 8.82, 21.23], [1.31, 10.26, 20.08], [2.1, 11.76, 31.54], [1.3, 13.23, 29.29], [0.49, 11.77, 28.09], [2.14, 11.77, 26.9], [1.33, 13.24, 24.66], [2.12, 11.78, 22.39], [0.48, 11.76, 21.18], [1.29, 13.21, 19.95]], "largest_force_eV_per_A": 0.052}, "run_times": ["structure search with the learned potential PET-MAD and D3 (140 atoms): 184 s on 16 vCPUs (Intel Xeon).", "r²SCAN+rVV10 relaxation of a slab in our DFT code, 5 runs (60 to 140 atoms): 111 to 1,083 s each on 16 vCPUs (AMD EPYC, Intel Xeon).", "r²SCAN+rVV10 single point of a slab in our DFT code, 5 runs (60 to 140 atoms): 67 to 424 s each on 16 vCPUs (AMD EPYC, Intel Xeon)."]}